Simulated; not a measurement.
{"formula": "Ra3SeS2", "space_group": "P-3m1", "property": "electric field gradients and quadrupole couplings", "method": {"name": "r²SCAN+rVV10", "program": "dft", "known_error": "In our tests on 74 crystals, 83 quadrupole couplings of various elements lay typically 10% from the measured ones, and within 25% four times in five, though small ones can be far off."}, "notes": ["The gradients are for atoms at rest. Vzz is the tensor's principal value of largest size. A coupling is the size of eQVzz/h, for the isotope's tabulated quadrupole moment Q (Stone, IAEA, INDC(NDS)-0833, 2021). A site's number counts its element's sites in the structure's order.", "We haven't compared a gradient at Ra1 and Ra2 with measurement, so the known error doesn't cover it.", "The values leave out spin–orbit coupling.", "The remaining notes are on the crystal's structure and ground state.", "Nearly all the compounds of Ra from which the hull is built are copies of like elements' compounds, so a missing competing phase is likelier than usual.", "The gap in r²SCAN+rVV10 is typically 20 to 30% too narrow, by our tests.", "With spin–orbit coupling a gap in r²SCAN+rVV10 is usually too narrow, so it needn't be nearer the real one than the gap without."], "structure": {"cell": {"a": 4.707, "c": 11.534}, "sites": [["Ra", "1a", 0, 0, 0], ["Ra", "2d", "1/3", "2/3", 0.326], ["Se", "1b", 0, 0, 0.5], ["S", "2d", "1/3", "2/3", 0.837]], "relaxed_in": "r²SCAN+rVV10", "starting_structure": "a guess, made by putting other elements into another crystal's structure, with its cell estimated from like compounds, by learned potentials and a fit to DFT's volumes"}, "values": {"sites": {"Ra1": {"Vzz_1e21_V_per_m2": 2.63, "asymmetry": 0.0}, "Ra2": {"Vzz_1e21_V_per_m2": -0.96, "asymmetry": 0.0}, "Se": {"Vzz_1e21_V_per_m2": 0.96, "asymmetry": 0.0}, "S": {"Vzz_1e21_V_per_m2": -0.184, "asymmetry": 0.0, "Vzz_axis": "along c", "isotope": "33S", "quadrupole_coupling_size_MHz": 0.308, "highest_NQR_line_MHz": 0.154}}}, "ground_state": {"method": "r²SCAN+rVV10", "program": "dft", "energy_above_hull_meV_per_atom": 3, "magnetic_order": "none"}, "notes_on_the_results": {"notes": ["By Löwdin's projections, S's p orbital along the axis of Vzz holds 1.62 electrons, and the two across it 1.61 each on average. These counts move charge from anions to cations, so they compare only between sites with like neighbours, and to about 0.03 electron. In our tests an imbalance of under 0.2 electron followed the gradient poorly."]}, "run_times": {"this_property": ["r²SCAN+rVV10 single point with electric field gradients (6 atoms, 243 k-points): 31 s on 4 vCPUs (Intel Xeon).", "r²SCAN+rVV10 single point (6 atoms, 243 k-points): 23 s on 4 vCPUs (Intel Xeon).", "Together these used 3.6 vCPU-minutes."]}}